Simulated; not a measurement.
{"formula": "Y3Al5O12", "space_group": "Ia-3d", "property": "shifts of the vibrations at Γ with pressure", "method": {"name": "harmonic modes at Γ, from force constants by perturbation theory in r²SCAN, in cells with 2% less and more volume, with the shape and atoms relaxed", "program": "The DFT code, with our own scripts for the modes and their slopes", "known_error": "In our tests on 14 insulators without moments, half of 62 measured slopes, all under 10 cm⁻¹ per GPa, were met within 0.4, and nine in ten within 1.1."}, "notes": ["A Grüneisen parameter is −d ln ν/d ln V, and a slope is that times the frequency over the bulk modulus, both at zero pressure and 0 K.", "In our tests, two codes' Grüneisen parameters differed by up to 0.15 for lines above 170 cm⁻¹, and mostly by up to 0.4 for those from 90 to 150, and none under 90 was compared. For a line near 90 cm⁻¹ that pressure softens fast, they were −5.9 and −4.4.", "Polar modes are taken at their transverse frequencies.", "The remaining notes are on the crystal's structure and ground state.", "The gap in r²SCAN is typically 20 to 30% too narrow, by our tests."], "values": {"highest_mode_slope_cm-1_per_GPa": 4.8, "highest_mode_gruneisen_parameter": 1.03, "least_gruneisen_parameter_of_modes_from_50_cm-1": 0.56, "modes": [{"frequency_cm-1": 141, "symmetry": "T2g", "allowed_in": "Raman", "gruneisen_parameter": 3.2, "slope_cm-1_per_GPa": 2.4, "kinetic_energy_and_motion": "Y 93%"}, {"frequency_cm-1": 280, "symmetry": "T2u", "allowed_in": "neither Raman nor infrared", "gruneisen_parameter": 0.56, "slope_cm-1_per_GPa": 0.8, "kinetic_energy_and_motion": "Al 65%, O 32%"}, {"frequency_cm-1": 367, "symmetry": "A1g", "allowed_in": "Raman", "gruneisen_parameter": 1.86, "slope_cm-1_per_GPa": 3.6, "kinetic_energy_and_motion": "O 100%"}, {"frequency_cm-1": 558, "symmetry": "A1g", "allowed_in": "Raman", "gruneisen_parameter": 0.83, "slope_cm-1_per_GPa": 2.5, "kinetic_energy_and_motion": "O 100%"}, {"frequency_cm-1": 713, "symmetry": "Eg", "allowed_in": "Raman", "gruneisen_parameter": 1.1, "slope_cm-1_per_GPa": 4.2, "kinetic_energy_and_motion": "O 100%; stretches Al–O"}, {"frequency_cm-1": 724, "symmetry": "T2g", "allowed_in": "Raman", "gruneisen_parameter": 1.41, "slope_cm-1_per_GPa": 5.4, "kinetic_energy_and_motion": "O 59%, Al 41%; stretches Al–O"}, {"frequency_cm-1": 760, "symmetry": "Eg", "allowed_in": "Raman", "gruneisen_parameter": 1.33, "slope_cm-1_per_GPa": 5.4, "kinetic_energy_and_motion": "O 54%, Al 46%; stretches Al–O"}, {"frequency_cm-1": 783, "symmetry": "A1g", "allowed_in": "Raman", "gruneisen_parameter": 1.03, "slope_cm-1_per_GPa": 4.3, "kinetic_energy_and_motion": "O 100%; stretches Al–O"}, {"frequency_cm-1": 860, "symmetry": "T2g", "allowed_in": "Raman", "gruneisen_parameter": 1.07, "slope_cm-1_per_GPa": 4.9, "kinetic_energy_and_motion": "O 67%, Al 32%; stretches Al–O"}, {"frequency_cm-1": 867, "symmetry": "A1u", "allowed_in": "neither Raman nor infrared", "gruneisen_parameter": 1.03, "slope_cm-1_per_GPa": 4.8, "kinetic_energy_and_motion": "O 59%, Al 41%; stretches Al–O"}], "other_modes_as_cm-1_and_gruneisen_parameter": [[120, 2.1], [132, 2.0], [141, 2.0], [147, 2.4], [160, 2.3], [161, 0.8], [167, 1.3], [175, 0.77], [177, 0.72], [186, 1.19], [215, 2.34], [217, 1.11], [217, 1.91], [219, 1.46], [223, 1.43], [240, 1.6], [258, 1.18], [260, 1.15], [260, 1.55], [260, 1.47], [283, 1.19], [289, 1.62], [293, 1.55], [301, 1.75]], "bulk_modulus_GPa": 187}, "measured": ["Measured: bulk modulus 186 GPa (garnet).", "Measured: bulk modulus 185 GPa (single crystal, 295 K, from measured single-crystal elastic constants)."], "structure": {"cell": {"a": 12.01}, "sites": [["Y", "24c", 0.125, 0, 0.25], ["Al", "16a", 0, 0, 0], ["Al", "24d", 0.375, 0, 0.25], ["O", "96h", 0.0307, 0.0504, 0.6489]], "relaxed_in": "r²SCAN", "starting_structure": "a measured one from the Crystallography Open Database"}, "ground_state": {"method": "r²SCAN", "program": "dft", "energy_above_hull_meV_per_atom": 0, "magnetic_order": "none"}, "notes_on_the_results": {"notes": ["63 more frequencies, from 308 to 847 cm⁻¹, aren't listed.", "A separate calculation of its harmonic spectrum, by frozen waves, found no imaginary mode at its own wavevectors."]}, "run_times": {"this_property": ["r²SCAN relaxation in a fixed cell, 3 runs (80 atoms, 4×4×4 k-mesh): from 36 s (1 step) to 4.0 min (4 steps) on 16 vCPUs (Intel Xeon), summing to 5.7 min.", "r²SCAN DFPT Γ-point phonons with their ground state, 3 runs (80 atoms, 3×3×3 k-mesh): 14 to 45 min each on 16 vCPUs, summing to 1.7 h.", "Together these used 28 vCPU-hours."]}}